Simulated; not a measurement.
{"formula": "LaCuZn2", "space_group": "Cmcm", "property": "surface energy and work function", "of": {"face": "(0 0 1)", "termination": "Zn, with LaCu at 1.33 Å beneath it as cut"}, "method": {"name": "r²SCAN on a slab", "program": "dft", "known_error": "In our r²SCAN tests, work functions were 0.2 eV too low on average and up to 0.7 (37 faces of 16 crystals), and five elements' mean surface energies within 21% of measurement; compounds' are untested."}, "notes": ["The surface stress is rough: in our test on one face of a metal, it went from 0.8 to 1.9 N/m with the mesh and the thickness.", "The slab is bare and stoichiometric. A learned potential (PET-OMat) chose its cut and starting positions, from which r²SCAN relaxed it. A reconstruction may have been missed, and no other thickness was tried."], "structure": {"cell": {"a": 4.403, "b": 9.796, "c": 7.039}, "sites": [["La", "4c", 0, 0.0733, 0.25], ["Cu", "4c", 0, 0.784, 0.25], ["Zn", "8f", 0, 0.3573, 0.0608]], "relaxed_in": "r²SCAN", "starting_structure": "a calculated one from the Alexandria database", "slab": {"atoms": 16, "thickness_A": 14.1, "surface_cell": {"a": 4.4, "b": 5.37, "gamma": 65.8}}}, "values": {"surface_energy_J_per_m2": 1.24, "work_function_eV": 3.97, "tensile_surface_stress_averaged_over_directions_N_per_m": 0.1, "outer_atoms_move_out_from_slab_middle_A": {"Zn": -0.27}}, "ground_state": {"method": "r²SCAN", "program": "dft", "energy_above_hull_meV_per_atom": 21, "magnetic_order": "none"}, "notes_on_the_results": {"notes": ["The cut breaks 18.5 La–Zn (3.18 Å), 13.9 Zn–Zn (2.92 to 3.16 Å), 9.3 Cu–Zn (2.59 Å) and 4.6 La–La (3.80 Å) bonds per nm², for the two new faces together.", "Another cut of this face gives 1.18 J/m², as the mean of its two sides.", "Another cut of this face gives 1.16 J/m², as the mean of its two sides."]}, "run_times": {"this_property": ["The learned potential PET-OMat, first guess at the structure, which DFT may not use (8 atoms): 13 s on 4 vCPUs (AMD EPYC).", "The learned potential PET-OMat, screening and relaxations of candidate slabs, 3 runs (at most 112 atoms): from 32 s (1 face) to 3.3 min (13 faces) on 16 vCPUs, summing to 4.5 min.", "r²SCAN relaxation in a fixed cell, 5 runs (cell with vacuum): from 20 s (16 atoms, 81 k-points, 5 steps) to 63 s (32 atoms, 36 k-points, 5 steps) on 16 vCPUs, summing to 3.6 min.", "r²SCAN single point, 9 runs: from 12 s (8 atoms, 1,690 k-points) to 63 s (32 atoms, 78 k-points, cell with vacuum) on 16 vCPUs, summing to 4.7 min.", "Together these used 3.4 vCPU-hours.", "These runs were for 5 cuts of its faces together."]}}